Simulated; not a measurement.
{"formula": "C13H15Cl4NO4", "space_group": "P2_1", "property": "electric field gradients and quadrupole couplings", "method": {"name": "r²SCAN+rVV10", "program": "dft", "known_error": "In our tests on 74 crystals, 83 quadrupole couplings of various elements lay typically 10% from the measured ones, and within 25% four times in five, though small ones can be far off."}, "notes": ["The gradients are for atoms at rest. Vzz is the tensor's principal value of largest size. A coupling is the size of eQVzz/h, for the isotope's tabulated quadrupole moment Q (Stone, IAEA, INDC(NDS)-0833, 2021). A site's number counts its element's sites in the structure's order.", "Our tests had no ²H, and no ¹⁴N in a molecule. Where water or a CH₃, NH₃ or NH₄ group turns, a measured coupling is an average, and can be far smaller.", "The remaining notes are on the crystal's structure and ground state.", "In a crystal of molecules, the gap in r²SCAN+rVV10 was typically 35 to 45% narrower than by G₀W₀ in our tests."], "caution": "Some of these results are doubtful; see the notes after them.", "values": {"sites": {"C1": {"Vzz_1e21_V_per_m2": 2.82, "asymmetry": 0.82}, "C2": {"Vzz_1e21_V_per_m2": -2.39, "asymmetry": 0.96}, "C3": {"Vzz_1e21_V_per_m2": 3.27, "asymmetry": 0.14}, "C4": {"Vzz_1e21_V_per_m2": 2.27, "asymmetry": 0.17}, "C5": {"Vzz_1e21_V_per_m2": 2.57, "asymmetry": 0.75}, "C6": {"Vzz_1e21_V_per_m2": 1.26, "asymmetry": 0.52}, "C7": {"Vzz_1e21_V_per_m2": 3.63, "asymmetry": 0.02}, "C8": {"Vzz_1e21_V_per_m2": -2.54, "asymmetry": 0.94}, "C9": {"Vzz_1e21_V_per_m2": 0.85, "asymmetry": 0.31}, "C10": {"Vzz_1e21_V_per_m2": 0.78, "asymmetry": 0.32}, "C11": {"Vzz_1e21_V_per_m2": 0.83, "asymmetry": 0.62}, "C12": {"Vzz_1e21_V_per_m2": 3.14, "asymmetry": 0.88}, "C13": {"Vzz_1e21_V_per_m2": 5.16, "asymmetry": 0.09}, "H1": {"Vzz_1e21_V_per_m2": 2.59, "asymmetry": 0.01, "isotope": "2H", "quadrupole_coupling_size_MHz": 0.179, "highest_NQR_line_MHz": 0.135}, "H2": {"Vzz_1e21_V_per_m2": 2.27, "asymmetry": 0.02, "isotope": "2H", "quadrupole_coupling_size_MHz": 0.157, "highest_NQR_line_MHz": 0.119}, "H3": {"Vzz_1e21_V_per_m2": 2.36, "asymmetry": 0.02, "isotope": "2H", "quadrupole_coupling_size_MHz": 0.163, "highest_NQR_line_MHz": 0.123}, "H4": {"Vzz_1e21_V_per_m2": 2.79, "asymmetry": 0.02, "isotope": "2H", "quadrupole_coupling_size_MHz": 0.193, "highest_NQR_line_MHz": 0.146}, "H5": {"Vzz_1e21_V_per_m2": 2.75, "asymmetry": 0.03, "isotope": "2H", "quadrupole_coupling_size_MHz": 0.19, "highest_NQR_line_MHz": 0.144}, "H6": {"Vzz_1e21_V_per_m2": 2.77, "asymmetry": 0.03, "isotope": "2H", "quadrupole_coupling_size_MHz": 0.192, "highest_NQR_line_MHz": 0.145}, "H7": {"Vzz_1e21_V_per_m2": 2.74, "asymmetry": 0.04, "isotope": "2H", "quadrupole_coupling_size_MHz": 0.189, "highest_NQR_line_MHz": 0.144}, "H8": {"Vzz_1e21_V_per_m2": 2.74, "asymmetry": 0.05, "isotope": "2H", "quadrupole_coupling_size_MHz": 0.189, "highest_NQR_line_MHz": 0.144}, "H9": {"Vzz_1e21_V_per_m2": 2.7, "asymmetry": 0.03, "isotope": "2H", "quadrupole_coupling_size_MHz": 0.187, "highest_NQR_line_MHz": 0.141}, "H10": {"Vzz_1e21_V_per_m2": 2.73, "asymmetry": 0.1, "isotope": "2H", "quadrupole_coupling_size_MHz": 0.189, "highest_NQR_line_MHz": 0.146}, "H11": {"Vzz_1e21_V_per_m2": 2.74, "asymmetry": 0.04, "isotope": "2H", "quadrupole_coupling_size_MHz": 0.189, "highest_NQR_line_MHz": 0.144}, "H12": {"Vzz_1e21_V_per_m2": 2.8, "asymmetry": 0.04, "isotope": "2H", "quadrupole_coupling_size_MHz": 0.194, "highest_NQR_line_MHz": 0.147}, "H13": {"Vzz_1e21_V_per_m2": 2.8, "asymmetry": 0.09, "isotope": "2H", "quadrupole_coupling_size_MHz": 0.194, "highest_NQR_line_MHz": 0.149}, "H14": {"Vzz_1e21_V_per_m2": 2.82, "asymmetry": 0.03, "isotope": "2H", "quadrupole_coupling_size_MHz": 0.195, "highest_NQR_line_MHz": 0.148}, "H15": {"Vzz_1e21_V_per_m2": 2.78, "asymmetry": 0.09, "isotope": "2H", "quadrupole_coupling_size_MHz": 0.192, "highest_NQR_line_MHz": 0.148}, "O1": {"Vzz_1e21_V_per_m2": -11.4, "asymmetry": 0.78, "isotope": "17O", "quadrupole_coupling_size_MHz": 7.04, "highest_NQR_line_MHz": 1.93}, "O2": {"Vzz_1e21_V_per_m2": -12.8, "asymmetry": 0.39, "isotope": "17O", "quadrupole_coupling_size_MHz": 7.93, "highest_NQR_line_MHz": 2.31}, "O3": {"Vzz_1e21_V_per_m2": 15.5, "asymmetry": 0.38, "isotope": "17O", "quadrupole_coupling_size_MHz": 9.62, "highest_NQR_line_MHz": 2.81}, "O4": {"Vzz_1e21_V_per_m2": -14.7, "asymmetry": 0.02, "isotope": "17O", "quadrupole_coupling_size_MHz": 9.11, "highest_NQR_line_MHz": 2.73}, "N": {"Vzz_1e21_V_per_m2": 1.91, "asymmetry": 0.26, "isotope": "14N", "quadrupole_coupling_size_MHz": 0.945, "highest_NQR_line_MHz": 0.771}, "Cl1": {"Vzz_1e21_V_per_m2": 37.5, "asymmetry": 0.2, "Vzz_axis": "towards a neighbouring C", "isotope": "35Cl", "quadrupole_coupling_size_MHz": 74.0, "highest_NQR_line_MHz": 37.2}, "Cl2": {"Vzz_1e21_V_per_m2": 36.6, "asymmetry": 0.18, "Vzz_axis": "towards a neighbouring C", "isotope": "35Cl", "quadrupole_coupling_size_MHz": 72.4, "highest_NQR_line_MHz": 36.4}, "Cl3": {"Vzz_1e21_V_per_m2": 37.7, "asymmetry": 0.18, "Vzz_axis": "towards a neighbouring C", "isotope": "35Cl", "quadrupole_coupling_size_MHz": 74.5, "highest_NQR_line_MHz": 37.5}, "Cl4": {"Vzz_1e21_V_per_m2": 37.5, "asymmetry": 0.2, "Vzz_axis": "towards a neighbouring C", "isotope": "35Cl", "quadrupole_coupling_size_MHz": 74.0, "highest_NQR_line_MHz": 37.3}}}, "structure": {"cell": {"a": 8.811, "b": 6.351, "c": 14.279, "beta": 93.1}, "sites": [["C", "2a", 0.0026, -0.0169, 0.3001], ["C", "2a", 0.0303, 0.3385, 0.6301], ["C", "2a", 0.072, 0.7778, 0.8131], ["C", "2a", 0.1043, 0.6311, 0.7323], ["C", "2a", 0.1714, 0.3461, 0.5901], ["C", "2a", 0.244, 0.6415, 0.6905], ["C", "2a", 0.254, 0.259, 0.9738], ["C", "2a", 0.277, 0.5, 0.6195], ["C", "2a", 0.2812, 0.4281, 0.0485], ["C", "2a", 0.2847, 0.0405, 0.0138], ["C", "2a", 0.3471, 0.2972, 0.8888], ["C", "2a", 0.363, 0.7897, 0.7304], ["C", "2a", 0.4479, 0.5331, 0.3035], ["H", "2a", 0.0222, 0.2499, 0.9973], ["H", "2a", 0.0661, 0.1524, 0.8898], ["H", "2a", 0.0665, 0.4175, 0.9112], ["H", "2a", 0.2065, 0.0035, 0.0682], ["H", "2a", 0.208, 0.4032, 0.107], ["H", "2a", 0.2592, 0.5845, 0.019], ["H", "2a", 0.2753, 0.9213, 0.9588], ["H", "2a", 0.3085, 0.1931, 0.8315], ["H", "2a", 0.3392, 0.4607, 0.8658], ["H", "2a", 0.3566, 0.4242, 0.2824], ["H", "2a", 0.3989, 0.4205, 0.0762], ["H", "2a", 0.3999, 0.0374, 0.0458], ["H", "2a", 0.4188, 0.624, 0.3642], ["H", "2a", 0.466, 0.2614, 0.9072], ["H", "2a", 0.4717, 0.6358, 0.2451], ["O", "2a", 0.0506, 0.6879, 0.8901], ["O", "2a", 0.0709, 0.9703, 0.7971], ["O", "2a", 0.4179, 0.9155, 0.6663], ["O", "2a", 0.4056, 0.7882, 0.8125], ["N", "2a", 0.0886, 0.2694, 0.9402], ["Cl", "2a", 0.1008, 0.6553, 0.4073], ["Cl", "2a", 0.1817, -0.0178, 0.2566], ["Cl", "2a", 0.2109, 0.1734, 0.5027], ["Cl", "2a", 0.4493, 0.5085, 0.5682]], "relaxed_in": "r²SCAN+rVV10", "starting_structure": "a measured one from the Crystallography Open Database"}, "ground_state": {"method": "r²SCAN+rVV10", "program": "dft", "energy_above_hull_meV_per_atom": 245, "magnetic_order": "none"}, "notes_on_the_results": {"notes": ["By Löwdin's projections, Cl1's p orbital along the axis of Vzz holds 1.24 electrons, and the two across it 1.92 each on average; Cl3's p orbital along the axis of Vzz holds 1.24 electrons, and the two across it 1.93 each on average; Cl4's p orbital along the axis of Vzz holds 1.24 electrons, and the two across it 1.93 each on average. These counts move charge from anions to cations, so they compare only between sites with like neighbours, and to about 0.03 electron. In our tests such counts followed large changes of a gradient, but not always those of about 10%.", "Where the asymmetry is near 1, Vzz's sign and axis say little.", "The remaining notes are on the crystal's structure and ground state.", "Its volume ends 7% smaller than in the measured structure from which it began. The calculation leaves out thermal and zero-point expansion."]}, "run_times": {"this_property": ["r²SCAN+rVV10 single point with electric field gradients (74 atoms, 48 k-points): 39 s on 16 vCPUs (Intel Xeon).", "r²SCAN+rVV10 single point (74 atoms, 48 k-points): 1.9 min on 16 vCPUs (Intel Xeon).", "Together these used 42 vCPU-minutes."]}}